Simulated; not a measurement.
{"formula": "SrScO(BO3)", "space_group": "Pnma", "property": "electric field gradients and quadrupole couplings", "method": {"name": "r²SCAN", "program": "dft", "known_error": "In our tests on 74 crystals, 83 quadrupole couplings of various elements lay typically 10% from the measured ones, and within 25% four times in five, though small ones can be far off."}, "notes": ["The gradients are for atoms at rest. Vzz is the tensor's principal value of largest size. A coupling is the size of eQVzz/h, for the isotope's tabulated quadrupole moment Q (Stone, IAEA, INDC(NDS)-0833, 2021). A site's number counts its element's sites in the structure's order.", "The remaining notes are on the crystal's structure and ground state.", "The gap in r²SCAN is typically 20 to 30% too narrow, by our tests."], "caution": "Some of these results are doubtful; see the notes after them.", "values": {"sites": {"Sr": {"Vzz_1e21_V_per_m2": 7.63, "asymmetry": 0.85, "isotope": "87Sr", "quadrupole_coupling_size_MHz": 56.3, "highest_NQR_line_MHz": 8.82}, "Sc": {"Vzz_1e21_V_per_m2": 5.06, "asymmetry": 0.21, "isotope": "45Sc", "quadrupole_coupling_size_MHz": 26.9, "highest_NQR_line_MHz": 5.75}, "B": {"Vzz_1e21_V_per_m2": 2.71, "asymmetry": 0.15, "Vzz_axis": "along b", "isotope": "11B", "quadrupole_coupling_size_MHz": 2.66, "highest_NQR_line_MHz": 1.33}, "O1": {"Vzz_1e21_V_per_m2": -0.86, "asymmetry": 0.78, "isotope": "17O", "quadrupole_coupling_size_MHz": 0.53, "highest_NQR_line_MHz": 0.145}, "O2": {"Vzz_1e21_V_per_m2": -5.36, "asymmetry": 0.89, "isotope": "17O", "quadrupole_coupling_size_MHz": 3.32, "highest_NQR_line_MHz": 0.892}, "O3": {"Vzz_1e21_V_per_m2": 5.36, "asymmetry": 0.82, "isotope": "17O", "quadrupole_coupling_size_MHz": 3.32, "highest_NQR_line_MHz": 0.904}, "O4": {"Vzz_1e21_V_per_m2": -6.94, "asymmetry": 0.41, "isotope": "17O", "quadrupole_coupling_size_MHz": 4.29, "highest_NQR_line_MHz": 1.25}}}, "structure": {"cell": {"a": 10.746, "b": 3.389, "c": 9.623}, "sites": [["Sr", "4c", 0.0913, 0.25, 0.1544], ["Sc", "4c", 0.11, 0.25, 0.5596], ["B", "4c", 0.1954, 0.25, 0.8595], ["O", "4c", -0.007, 0.25, 0.3878], ["O", "4c", 0.0704, 0.25, 0.8845], ["O", "4c", 0.2435, 0.25, 0.7264], ["O", "4c", 0.2759, 0.25, 0.9734]], "relaxed_in": "r²SCAN", "starting_structure": "a guess, made by putting other elements into a known structure and scaling its cell"}, "ground_state": {"method": "r²SCAN", "program": "dft", "energy_above_hull_meV_per_atom": 31, "magnetic_order": "none"}, "notes_on_the_results": {"notes": ["By Löwdin's projections, B's p orbital along the axis of Vzz holds 0.53 electrons, and the two across it 0.64 each on average. These counts move charge from anions to cations, so they compare only between sites with like neighbours, and to about 0.03 electron. In our tests an imbalance of under 0.2 electron followed the gradient poorly.", "Where the asymmetry is near 1, Vzz's sign and axis say little."]}, "run_times": {"this_property": ["r²SCAN single point with electric field gradients (28 atoms, 108 k-points): 9 s on 16 vCPUs (AMD EPYC).", "r²SCAN single point (28 atoms, 108 k-points): 12 s on 16 vCPUs (AMD EPYC).", "Together these used 5.6 vCPU-minutes."]}}